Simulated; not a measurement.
{"subject": "A step of wet etching: the Ge–N bond of GeF₃–NH₂, attacked in water by HF, with 3 further water molecules", "context": "The cluster is a free molecule that stands for one site of the oxidised surface of a nitride of Ge, with no lattice to hold it. The etchant is met in dilute HF. Clusters and etchants are crossed systematically, so this needn't be a workable etch, and one step's rate isn't a film's etch rate.", "cluster_smiles": "[F][Ge:1]([F])([F])[NH2:2]", "etchant_smiles": "[FH:3]", "numbered_atoms": "1 is the centre, 2 leaves it, and 3 or an atom like it attacks. Protons on N, O, S and halogens are free to move, so the names are of the starting forms.", "total_charge": 0, "method": {"search": "A learned potential (OrbMol-v2), with a correction for the solvent that we fitted to DFT, searched at random for the complexes, intermediates and saddles, with protons passing directly or by way of the other molecules. It kept only paths on which the named etchant breaks the named bond, though a water may bind the centre too, and which leave the cluster's other bonds whole. So an attack by another of the molecules, on another bond or on a capping group may be faster. Most of that search ran on a quicker network that we taught to copy the potential, which then refined the lowest. All structures are closed shells, so no path by way of radicals, or of the solid's own electrons and holes, was searched.", "structures_and_vibrations": "B3LYP-D4 in PySCF, in a C-PCM continuum of water with SMD's radii (but at least 2 Å for metals), then converged the lowest candidates, followed each saddle downhill to both its ends by relaxations in short steps, and gave the vibrations, by differences of its forces. Its basis is def2-SVP on H to F, and def2-TZVP on heavier atoms without the main groups' f functions, with diffuse functions on N, chalcogens and halogens. Every structure, vibration and energy here is from DFT or beyond. ", "energies": "Final energies are single points by PySCF, in the def2-TZVPD basis with density fitting, in SMD's continuum of water at 25 °C, with SMD18's radii for Br and I and at least 2 Å for each metal. Elements past Kr have def2's scalar-relativistic core potentials, and there is no other relativity, no spin–orbit coupling and no counterpoise correction. The second continuum is C-PCM, with 1.2 times the van der Waals radii (1.32 Å for H, and at least 2.4 Å for metals) and no surface tensions. The values in a vacuum are on the same structures. There most ions with two or more negative charges don't bind their last electrons, which only the basis holds in. CCSD(T) is a composite estimate of its basis limit in a vacuum, with ωB97M-V's solvation energy added: Hartree–Fock in quadruple zeta, MP2's correlation extrapolated from triple and quadruple zeta (both by PySCF), and Psi4's DLPNO-CCSD(T) less its local MP2 in triple zeta, with its normal cut-offs, but for a tight one on pairs and looser ones on triples. The bases are jun-cc-pV(n+d)Z for H, B to F and Al to Cl, cc-pwCVnZ for the d block, and aug-cc-pwCVnZ less its highest diffuse shell for the heavier p block, with core potentials from Cu on. The d block's outer cores and the heavier p block's d shells are correlated, and other cores are frozen. On 14 small reactions of ours, the local approximation was 0.014 eV (0.6% of their mean size) from canonical CCSD(T) on average, and at most 0.04 eV (3%), and bound every complex a little too weakly.", "charges_and_bond_orders": "Charges, Wiberg's bond orders (both in intrinsic atomic orbitals) and frontier levels are ωB97M-V's in SMD. Atoms are numbered by their lines in that point's own structure, and angles are in degrees.", "free_energies": "A free energy adds to each method's energy the zero-point and thermal terms of a rigid rotor and harmonic oscillator, with Grimme's free-rotor entropy for soft modes, at 1 mol/L. Each state is the lowest arrangement that was found for it, with no symmetry number or entropy of conformers, so values are for one bond. Changes of conformer and of hydrogen bonds, the moves of protons away from an intermediate's centre or within the reactants' and products' complexes, and a metal's uptake of water are all taken to be fast.", "barriers_and_rates": "The barrier is the largest rise in free energy along the path, from the separate reactants, their complex, or any intermediate that is reached before that rise's top. B3LYP-D4, with estimated thermal terms, judges which minima off the path are so reached. But where such a minimum seemed deep enough to raise the barrier, and its way in lay within about 30 kJ/mol of that top, ωB97M-V at 25 °C settles it for all methods. Every method's barrier is along the path that is lowest by ωB97M-V, which needn't be its own lowest. Rates are Eyring's, with no tunnelling or recrossing. The continuum is that of pure water at 25 °C at every temperature, which is a rough stand-in for a hot or concentrated bath, and its own entropy is counted in the energy. Bringing molecules together costs a gas's entropy here, so a barrier from the separate reactants probably grows too fast with temperature, by roughly 15 kJ/mol in 100 K, and these rates give no reliable activation energy."}, "known_errors": "These calculations missed their check against measurements, in every method. On 31 measured rates of molecules in water, ωB97M-V's barriers are 13 kJ/mol (17%) off on average, which is over a hundredfold in rate. It orders 49 of 53 clearly different pairs of molecules' rates rightly, but its differences are about as far off as the measured ones are large. Against 19 etch rates of Si, Ge and their compounds, each taken as one site's barrier, it's 27 kJ/mol (30%) off, and orders only 16 of 21 clear pairs rightly, so it doesn't predict selectivities. Its 22 activation energies are 30 kJ/mol (51%) too low on average. No molecule tested an oxidation, fluoride's attack on Si, or any bond of Si or Ge but Si–O, and nothing tested HfO₂, ZrO₂, a low-k film or any III–V compound but AlN. In our own tests, three new searches in place of the one, with an earlier and less thorough way of following them up, moved 102 barriers by 4 kJ/mol (6%) on average, 13 of them by over 10, and by at most 26. Converging and vibrating the structures again in a triple-zeta basis on every atom moved 21 smaller cases' barriers by 1.2 kJ/mol (1.4%) on average, and by at most 4. The forces leave out the grid's response. Adding it, on a finer grid, moved 34 structures' free energies by 0.3 kJ/mol on average (0.4% of a typical barrier), and by at most 3.", "separate_reactants": {"about": "The zero of every level is the cluster alone at 1 mol/L, and the etchant together with its waters at 1 mol/L, each in the continuum.", "cluster": {"centre": "Ge2", "centre's_charge": 1.94, "centre's_neighbours": [{"atoms": "Ge2–N1", "group": "NH₂, which leaves", "length_ang": 1.785, "bond_order": 0.96, "charge": -0.97, "hydrogen_bonds_accepted": 0}, {"atoms": "Ge2–F3", "group": "F", "length_ang": 1.741, "bond_order": 0.66, "charge": -0.56, "hydrogen_bonds_accepted": 0, "angle_from_the_leaving_atom": 112}, {"atoms": "Ge2–F4", "group": "F", "length_ang": 1.741, "bond_order": 0.66, "charge": -0.56, "hydrogen_bonds_accepted": 0, "angle_from_the_leaving_atom": 112}, {"atoms": "Ge2–F5", "group": "F", "length_ang": 1.75, "bond_order": 0.65, "charge": -0.56, "hydrogen_bonds_accepted": 0, "angle_from_the_leaving_atom": 121}], "highest_filled_eV": -11.153, "lowest_empty_eV": 0.429}, "etchant_with_its_waters": {"molecules": "HF + 3 H₂O", "highest_filled_eV": -11.694}}, "mechanism": "associative: the centre takes a new group, and the bond breaks afterwards", "lowest_path_found": [{"point": "the reactants' complex", "molecules": "GeH₂NF₃ + HF + 3 H₂O", "free_energy_at_25_C_kJ_per_mol": {"ωB97M-V": 30.8, "PBE0-D3(BJ)": 26.1, "r²SCAN-D4": 27.8, "LC-ωPBE-D3(BJ)": 31.2, "CCSD(T)": 32.1, "ωB97M-V in C-PCM": 35.2}, "energy_without_thermal_terms_by_ωB97M-V_kJ_per_mol": -20.5, "centre": "Ge2", "centre's_charge": 1.94, "centre's_neighbours": [{"atoms": "Ge2–N5", "group": "NH₂, which leaves", "length_ang": 1.793, "bond_order": 0.93, "charge": -0.95, "hydrogen_bonds_accepted": 1}, {"atoms": "Ge2–F1", "group": "F", "length_ang": 1.745, "bond_order": 0.66, "charge": -0.55, "hydrogen_bonds_accepted": 0, "angle_from_the_leaving_atom": 120}, {"atoms": "Ge2–F3", "group": "F", "length_ang": 1.738, "bond_order": 0.67, "charge": -0.55, "hydrogen_bonds_accepted": 0, "angle_from_the_leaving_atom": 112}, {"atoms": "Ge2–F4", "group": "F", "length_ang": 1.745, "bond_order": 0.65, "charge": -0.54, "hydrogen_bonds_accepted": 1, "angle_from_the_leaving_atom": 112}]}, {"point": "held point 1", "what": "No lower saddle was found for this part, in which Ge2–F6 forms, H12 moves from F6 to O9 and H17 moves from O9 to O8. In its place this is the structure relaxed with Ge2–F6 held apart, from which DFT falls to the bonded side when it's let go.", "force_left_on_that_bond_eV_per_ang": 0.01, "free_energy_at_25_C_kJ_per_mol": {"ωB97M-V": 31.7, "PBE0-D3(BJ)": 28.5, "r²SCAN-D4": 29.1, "LC-ωPBE-D3(BJ)": 31.6, "CCSD(T)": 33.5, "ωB97M-V in C-PCM": 30.8}, "energy_without_thermal_terms_by_ωB97M-V_kJ_per_mol": -19.4, "centre": "Ge2", "centre's_charge": 1.93, "centre's_neighbours": [{"atoms": "Ge2–N5", "group": "NH₂, which leaves", "length_ang": 1.795, "bond_order": 0.92, "charge": -0.95, "hydrogen_bonds_accepted": 1}, {"atoms": "Ge2–F1", "group": "F", "length_ang": 1.745, "bond_order": 0.66, "charge": -0.55, "hydrogen_bonds_accepted": 0, "angle_from_the_leaving_atom": 120}, {"atoms": "Ge2–F3", "group": "F", "length_ang": 1.738, "bond_order": 0.67, "charge": -0.55, "hydrogen_bonds_accepted": 0, "angle_from_the_leaving_atom": 112}, {"atoms": "Ge2–F4", "group": "F", "length_ang": 1.74, "bond_order": 0.67, "charge": -0.55, "hydrogen_bonds_accepted": 0, "angle_from_the_leaving_atom": 112}, {"atoms": "Ge2–F6", "group": "FH", "length_ang": 3.37, "bond_order": 0, "charge": -0.58, "hydrogen_bonds_accepted": 1, "angle_from_the_leaving_atom": 59}]}, {"point": "intermediate 1", "what": "an adduct", "molecules": "GeH₂NF₄⁻ + H₃O⁺ + 2 H₂O", "free_energy_at_25_C_kJ_per_mol": {"ωB97M-V": -21.5, "PBE0-D3(BJ)": -22.2, "r²SCAN-D4": -33.6, "LC-ωPBE-D3(BJ)": -19.8, "CCSD(T)": -4.9, "ωB97M-V in C-PCM": -14.4}, "energy_without_thermal_terms_by_ωB97M-V_kJ_per_mol": -86.9, "centre": "Ge2", "centre's_charge": 1.87, "centre's_neighbours": [{"atoms": "Ge2–N5", "group": "NH₂, which leaves", "length_ang": 1.847, "bond_order": 0.78, "charge": -0.93, "hydrogen_bonds_accepted": 1}, {"atoms": "Ge2–F1", "group": "F", "length_ang": 1.821, "bond_order": 0.54, "charge": -0.63, "hydrogen_bonds_accepted": 0, "angle_from_the_leaving_atom": 94}, {"atoms": "Ge2–F3", "group": "F", "length_ang": 1.788, "bond_order": 0.58, "charge": -0.57, "hydrogen_bonds_accepted": 1, "angle_from_the_leaving_atom": 119}, {"atoms": "Ge2–F4", "group": "F", "length_ang": 1.774, "bond_order": 0.62, "charge": -0.58, "hydrogen_bonds_accepted": 0, "angle_from_the_leaving_atom": 127}, {"atoms": "Ge2–F6", "group": "F", "length_ang": 1.851, "bond_order": 0.49, "charge": -0.61, "hydrogen_bonds_accepted": 1, "angle_from_the_leaving_atom": 91}]}, {"point": "saddle 1", "what": "Between the two ends of its descents, H13 moves from O7 to N5 and H16 moves from O9 to O7.", "unstable_mode_per_cm": "539i", "that_mode_mostly_changes": ["O9–H16", "O7–H16"], "free_energy_at_25_C_kJ_per_mol": {"ωB97M-V": -18.4, "PBE0-D3(BJ)": -21.4, "r²SCAN-D4": -34.0, "LC-ωPBE-D3(BJ)": -18.3, "CCSD(T)": 0.7, "ωB97M-V in C-PCM": -11.9}, "energy_without_thermal_terms_by_ωB97M-V_kJ_per_mol": -77.8, "centre": "Ge2", "centre's_charge": 1.87, "centre's_neighbours": [{"atoms": "Ge2–N5", "group": "NH₂, which leaves", "length_ang": 1.84, "bond_order": 0.8, "charge": -0.94, "hydrogen_bonds_accepted": 1}, {"atoms": "Ge2–F1", "group": "F", "length_ang": 1.823, "bond_order": 0.53, "charge": -0.63, "hydrogen_bonds_accepted": 0, "angle_from_the_leaving_atom": 93}, {"atoms": "Ge2–F3", "group": "F", "length_ang": 1.79, "bond_order": 0.58, "charge": -0.57, "hydrogen_bonds_accepted": 1, "angle_from_the_leaving_atom": 120}, {"atoms": "Ge2–F4", "group": "F", "length_ang": 1.776, "bond_order": 0.61, "charge": -0.58, "hydrogen_bonds_accepted": 0, "angle_from_the_leaving_atom": 127}, {"atoms": "Ge2–F6", "group": "F", "length_ang": 1.852, "bond_order": 0.49, "charge": -0.61, "hydrogen_bonds_accepted": 1, "angle_from_the_leaving_atom": 92}], "other_changing_bonds": [{"atoms": "N5–H13", "length_ang": 1.655, "bond_order": 0.18}, {"atoms": "O7–H13", "length_ang": 1.029, "bond_order": 0.66}, {"atoms": "O7–H16", "length_ang": 1.196, "bond_order": 0.43}, {"atoms": "O9–H16", "length_ang": 1.224, "bond_order": 0.41}]}, {"point": "intermediate 2", "what": "an adduct", "molecules": "GeH₃NF₄ + 3 H₂O", "free_energy_at_25_C_kJ_per_mol": {"ωB97M-V": -48.5, "PBE0-D3(BJ)": -46.1, "r²SCAN-D4": -55.0, "LC-ωPBE-D3(BJ)": -48.5, "CCSD(T)": -34.7, "ωB97M-V in C-PCM": -48.9}, "energy_without_thermal_terms_by_ωB97M-V_kJ_per_mol": -109.0, "centre": "Ge2", "centre's_charge": 1.93, "centre's_neighbours": [{"atoms": "Ge2–N5", "group": "NH₃, which leaves", "length_ang": 1.923, "bond_order": 0.61, "charge": -0.77, "hydrogen_bonds_accepted": 0}, {"atoms": "Ge2–F1", "group": "F", "length_ang": 1.802, "bond_order": 0.56, "charge": -0.61, "hydrogen_bonds_accepted": 0, "angle_from_the_leaving_atom": 90}, {"atoms": "Ge2–F3", "group": "F", "length_ang": 1.761, "bond_order": 0.63, "charge": -0.57, "hydrogen_bonds_accepted": 0, "angle_from_the_leaving_atom": 121}, {"atoms": "Ge2–F4", "group": "F", "length_ang": 1.76, "bond_order": 0.64, "charge": -0.57, "hydrogen_bonds_accepted": 0, "angle_from_the_leaving_atom": 120}, {"atoms": "Ge2–F6", "group": "F", "length_ang": 1.824, "bond_order": 0.52, "charge": -0.59, "hydrogen_bonds_accepted": 1, "angle_from_the_leaving_atom": 89}], "imaginary_modes_counted_as_real_per_cm": ["0i"]}, {"point": "saddle 2", "what": "Between the two ends of its descents, Ge2–O8 forms.", "unstable_mode_per_cm": "79i", "that_mode_mostly_changes": ["Ge2–O8"], "free_energy_at_25_C_kJ_per_mol": {"ωB97M-V": -40.7, "PBE0-D3(BJ)": -33.4, "r²SCAN-D4": -45.6, "LC-ωPBE-D3(BJ)": -36.9, "CCSD(T)": -25.5, "ωB97M-V in C-PCM": -39.7}, "energy_without_thermal_terms_by_ωB97M-V_kJ_per_mol": -106.3, "centre": "Ge2", "centre's_charge": 1.91, "centre's_neighbours": [{"atoms": "Ge2–N5", "group": "NH₃, which leaves", "length_ang": 1.939, "bond_order": 0.6, "charge": -0.75, "hydrogen_bonds_accepted": 0}, {"atoms": "Ge2–F1", "group": "F", "length_ang": 1.76, "bond_order": 0.63, "charge": -0.57, "hydrogen_bonds_accepted": 0, "angle_from_the_leaving_atom": 113}, {"atoms": "Ge2–F3", "group": "F", "length_ang": 1.763, "bond_order": 0.63, "charge": -0.56, "hydrogen_bonds_accepted": 0, "angle_from_the_leaving_atom": 134}, {"atoms": "Ge2–F4", "group": "F", "length_ang": 1.823, "bond_order": 0.52, "charge": -0.59, "hydrogen_bonds_accepted": 1, "angle_from_the_leaving_atom": 87}, {"atoms": "Ge2–F6", "group": "F", "length_ang": 1.798, "bond_order": 0.56, "charge": -0.61, "hydrogen_bonds_accepted": 0, "angle_from_the_leaving_atom": 90}, {"atoms": "Ge2–O8", "group": "OH₂", "length_ang": 3.233, "bond_order": 0.04, "charge": -0.82, "hydrogen_bonds_accepted": 0, "angle_from_the_leaving_atom": 69}]}, {"point": "intermediate 3", "what": "an adduct", "molecules": "GeH₅NOF₄ + 2 H₂O", "free_energy_at_25_C_kJ_per_mol": {"ωB97M-V": -100.8, "PBE0-D3(BJ)": -90.9, "r²SCAN-D4": -111.0, "LC-ωPBE-D3(BJ)": -97.6, "CCSD(T)": -76.2, "ωB97M-V in C-PCM": -102.0}, "energy_without_thermal_terms_by_ωB97M-V_kJ_per_mol": -171.4, "centre": "Ge2", "centre's_charge": 1.85, "centre's_neighbours": [{"atoms": "Ge2–N5", "group": "NH₃, which leaves", "length_ang": 2.007, "bond_order": 0.5, "charge": -0.75, "hydrogen_bonds_accepted": 0}, {"atoms": "Ge2–F1", "group": "F", "length_ang": 1.81, "bond_order": 0.53, "charge": -0.62, "hydrogen_bonds_accepted": 0, "angle_from_the_leaving_atom": 89}, {"atoms": "Ge2–F3", "group": "F", "length_ang": 1.806, "bond_order": 0.55, "charge": -0.62, "hydrogen_bonds_accepted": 0, "angle_from_the_leaving_atom": 89}, {"atoms": "Ge2–F4", "group": "F", "length_ang": 1.814, "bond_order": 0.53, "charge": -0.62, "hydrogen_bonds_accepted": 0, "angle_from_the_leaving_atom": 89}, {"atoms": "Ge2–F6", "group": "F", "length_ang": 1.824, "bond_order": 0.53, "charge": -0.58, "hydrogen_bonds_accepted": 1, "angle_from_the_leaving_atom": 179}, {"atoms": "Ge2–O7", "group": "OH₂", "length_ang": 1.981, "bond_order": 0.42, "charge": -0.69, "hydrogen_bonds_accepted": 0, "angle_from_the_leaving_atom": 88}]}, {"point": "saddle 3", "what": "Between the two ends of its descents, Ge2–N5 breaks, H14 moves from O8 to O9, H16 moves from O7 to O8 and H17 moves from O9 to N5.", "unstable_mode_per_cm": "147i", "that_mode_mostly_changes": ["Ge2–N5", "N5–H17"], "free_energy_at_25_C_kJ_per_mol": {"ωB97M-V": -7.6, "PBE0-D3(BJ)": -0.5, "r²SCAN-D4": -22.1, "LC-ωPBE-D3(BJ)": -2.3, "CCSD(T)": 17.2, "ωB97M-V in C-PCM": -5.8}, "energy_without_thermal_terms_by_ωB97M-V_kJ_per_mol": -72.5, "centre": "Ge2", "centre's_charge": 1.89, "centre's_neighbours": [{"atoms": "Ge2–N5", "group": "NH₃, which leaves", "length_ang": 2.892, "bond_order": 0.09, "charge": -0.84, "hydrogen_bonds_accepted": 1}, {"atoms": "Ge2–F1", "group": "F", "length_ang": 1.814, "bond_order": 0.54, "charge": -0.61, "hydrogen_bonds_accepted": 0, "angle_from_the_leaving_atom": 75}, {"atoms": "Ge2–F3", "group": "F", "length_ang": 1.789, "bond_order": 0.58, "charge": -0.59, "hydrogen_bonds_accepted": 0, "angle_from_the_leaving_atom": 72}, {"atoms": "Ge2–F4", "group": "F", "length_ang": 1.798, "bond_order": 0.56, "charge": -0.61, "hydrogen_bonds_accepted": 0, "angle_from_the_leaving_atom": 92}, {"atoms": "Ge2–F6", "group": "F", "length_ang": 1.773, "bond_order": 0.59, "charge": -0.59, "hydrogen_bonds_accepted": 0, "angle_from_the_leaving_atom": 168}, {"atoms": "Ge2–O7", "group": "OH", "length_ang": 1.825, "bond_order": 0.66, "charge": -0.8, "hydrogen_bonds_accepted": 1, "angle_from_the_leaving_atom": 83}], "other_changing_bonds": [{"atoms": "N5–H17", "length_ang": 1.878, "bond_order": 0.09}, {"atoms": "O7–H16", "length_ang": 1.467, "bond_order": 0.21}, {"atoms": "O8–H14", "length_ang": 1.058, "bond_order": 0.59}, {"atoms": "O8–H16", "length_ang": 1.046, "bond_order": 0.61}, {"atoms": "O9–H14", "length_ang": 1.448, "bond_order": 0.23}]}, {"point": "the products' complex", "molecules": "GeH₃O₂F₄⁻ + NH₄⁺ + H₂O", "free_energy_at_25_C_kJ_per_mol": {"ωB97M-V": -99.2, "PBE0-D3(BJ)": -84.2, "r²SCAN-D4": -107.2, "LC-ωPBE-D3(BJ)": -93.2, "CCSD(T)": -74.4, "ωB97M-V in C-PCM": -96.2}, "energy_without_thermal_terms_by_ωB97M-V_kJ_per_mol": -170.1, "centre": "Ge2", "centre's_charge": 1.84, "centre's_neighbours": [{"atoms": "Ge2–N5", "group": "NH₄, which leaves", "length_ang": 3.853, "bond_order": 0, "charge": -0.61, "hydrogen_bonds_accepted": 0}, {"atoms": "Ge2–F1", "group": "F", "length_ang": 1.828, "bond_order": 0.52, "charge": -0.64, "hydrogen_bonds_accepted": 0}, {"atoms": "Ge2–F3", "group": "F", "length_ang": 1.853, "bond_order": 0.47, "charge": -0.61, "hydrogen_bonds_accepted": 1}, {"atoms": "Ge2–F4", "group": "F", "length_ang": 1.823, "bond_order": 0.52, "charge": -0.63, "hydrogen_bonds_accepted": 0}, {"atoms": "Ge2–F6", "group": "F", "length_ang": 1.821, "bond_order": 0.52, "charge": -0.63, "hydrogen_bonds_accepted": 0}, {"atoms": "Ge2–O7", "group": "OH", "length_ang": 1.821, "bond_order": 0.68, "charge": -0.91, "hydrogen_bonds_accepted": 0}, {"atoms": "Ge2–O9", "group": "OH₂", "length_ang": 2.057, "bond_order": 0.37, "charge": -0.68, "hydrogen_bonds_accepted": 0}]}], "barrier": {"at_25_C_kJ_per_mol": {"ωB97M-V": 93.2, "PBE0-D3(BJ)": 90.4, "r²SCAN-D4": 88.9, "LC-ωPBE-D3(BJ)": 95.3, "CCSD(T)": 93.4, "ωB97M-V in C-PCM": 96.2}, "range_over_the_methods_kJ_per_mol": 7.3, "that_range_as_percent_of_ωB97M-V's_barrier": 8, "by_ωB97M-V_it_runs": "from intermediate 3 to saddle 3", "its_parts_by_ωB97M-V_kJ_per_mol": {"energy_in_a_vacuum": 102.4, "the_continuum": -3.5, "zero_point_energy": -6.3, "thermal_enthalpy": -1.4, "minus_T_times_entropy": 2.0}, "the_same_rise_by_the_structures'_B3LYP-D4_kJ_per_mol": 92.6}, "rates": [{"celsius": 25, "barrier_by_ωB97M-V_kJ_per_mol": 93.2, "log10_of_the_rate_per_second_with_1_mol_per_L_of_etchant": {"ωB97M-V": -3.5, "PBE0-D3(BJ)": -3.0, "r²SCAN-D4": -2.8, "LC-ωPBE-D3(BJ)": -3.9, "CCSD(T)": -3.6, "ωB97M-V in C-PCM": -4.1}}, {"celsius": 80, "barrier_by_ωB97M-V_kJ_per_mol": 93.7, "log10_of_the_rate_per_second_with_1_mol_per_L_of_etchant": {"ωB97M-V": -1.0, "PBE0-D3(BJ)": -0.6, "r²SCAN-D4": -0.4, "LC-ωPBE-D3(BJ)": -1.3, "CCSD(T)": -1.0, "ωB97M-V in C-PCM": -1.4}}], "another_path": {"mechanism": "associative: the centre takes a new group, and the bond breaks afterwards", "points": ["the reactants' complex", {"point": "saddle 4", "what": "Between the two ends of its descents, Ge2–O7 forms.", "unstable_mode_per_cm": "32i", "that_mode_mostly_changes": ["Ge2–O7"], "free_energy_at_25_C_kJ_per_mol": {"ωB97M-V": 34.9, "PBE0-D3(BJ)": 32.2, "r²SCAN-D4": 32.0, "LC-ωPBE-D3(BJ)": 35.3, "CCSD(T)": 36.7, "ωB97M-V in C-PCM": 35.8}, "energy_without_thermal_terms_by_ωB97M-V_kJ_per_mol": -19.0, "centre": "Ge2", "centre's_charge": 1.93, "centre's_neighbours": [{"atoms": "Ge2–N5", "group": "NH₂, which leaves", "length_ang": 1.796, "bond_order": 0.92, "charge": -0.95, "hydrogen_bonds_accepted": 1}, {"atoms": "Ge2–F1", "group": "F", "length_ang": 1.742, "bond_order": 0.67, "charge": -0.55, "hydrogen_bonds_accepted": 0, "angle_from_the_leaving_atom": 112}, {"atoms": "Ge2–F3", "group": "F", "length_ang": 1.739, "bond_order": 0.66, "charge": -0.55, "hydrogen_bonds_accepted": 0, "angle_from_the_leaving_atom": 114}, {"atoms": "Ge2–F4", "group": "F", "length_ang": 1.743, "bond_order": 0.66, "charge": -0.55, "hydrogen_bonds_accepted": 0, "angle_from_the_leaving_atom": 119}, {"atoms": "Ge2–O7", "group": "OH₂", "length_ang": 3.373, "bond_order": 0, "charge": -0.72, "hydrogen_bonds_accepted": 1, "angle_from_the_leaving_atom": 77}]}, {"point": "intermediate 4", "what": "an adduct", "molecules": "GeH₄NOF₃ + HF + 2 H₂O", "free_energy_at_25_C_kJ_per_mol": {"ωB97M-V": -12.2, "PBE0-D3(BJ)": -14.8, "r²SCAN-D4": -23.6, "LC-ωPBE-D3(BJ)": -14.6, "CCSD(T)": 2.7, "ωB97M-V in C-PCM": -10.3}, "energy_without_thermal_terms_by_ωB97M-V_kJ_per_mol": -66.4, "centre": "Ge2", "centre's_charge": 1.87, "centre's_neighbours": [{"atoms": "Ge2–N5", "group": "NH₂, which leaves", "length_ang": 1.861, "bond_order": 0.74, "charge": -0.89, "hydrogen_bonds_accepted": 1}, {"atoms": "Ge2–F1", "group": "F", "length_ang": 1.768, "bond_order": 0.62, "charge": -0.57, "hydrogen_bonds_accepted": 0, "angle_from_the_leaving_atom": 123}, {"atoms": "Ge2–F3", "group": "F", "length_ang": 1.809, "bond_order": 0.56, "charge": -0.61, "hydrogen_bonds_accepted": 0, "angle_from_the_leaving_atom": 95}, {"atoms": "Ge2–F4", "group": "F", "length_ang": 1.767, "bond_order": 0.62, "charge": -0.58, "hydrogen_bonds_accepted": 0, "angle_from_the_leaving_atom": 118}, {"atoms": "Ge2–O7", "group": "OH₂", "length_ang": 1.96, "bond_order": 0.46, "charge": -0.71, "hydrogen_bonds_accepted": 0, "angle_from_the_leaving_atom": 92}]}, {"point": "saddle 5", "what": "Between the two ends of its descents, H16 moves from F6 to N5.", "unstable_mode_per_cm": "238i", "that_mode_mostly_changes": ["N5–H16", "F6–H16"], "free_energy_at_25_C_kJ_per_mol": {"ωB97M-V": -12.1, "PBE0-D3(BJ)": -16.0, "r²SCAN-D4": -25.7, "LC-ωPBE-D3(BJ)": -15.9, "CCSD(T)": 4.3, "ωB97M-V in C-PCM": -9.4}, "energy_without_thermal_terms_by_ωB97M-V_kJ_per_mol": -65.0, "note": "By ωB97M-V, with the thermal terms, it lies under a neighbouring minimum, and so is no barrier from that side.", "centre": "Ge2", "centre's_charge": 1.88, "centre's_neighbours": [{"atoms": "Ge2–N5", "group": "NH₂, which leaves", "length_ang": 1.872, "bond_order": 0.72, "charge": -0.86, "hydrogen_bonds_accepted": 1}, {"atoms": "Ge2–F1", "group": "F", "length_ang": 1.767, "bond_order": 0.62, "charge": -0.57, "hydrogen_bonds_accepted": 0, "angle_from_the_leaving_atom": 122}, {"atoms": "Ge2–F3", "group": "F", "length_ang": 1.807, "bond_order": 0.56, "charge": -0.61, "hydrogen_bonds_accepted": 0, "angle_from_the_leaving_atom": 94}, {"atoms": "Ge2–F4", "group": "F", "length_ang": 1.766, "bond_order": 0.62, "charge": -0.57, "hydrogen_bonds_accepted": 0, "angle_from_the_leaving_atom": 118}, {"atoms": "Ge2–O7", "group": "OH₂", "length_ang": 1.952, "bond_order": 0.46, "charge": -0.71, "hydrogen_bonds_accepted": 0, "angle_from_the_leaving_atom": 92}], "other_changing_bonds": [{"atoms": "N5–H16", "length_ang": 1.308, "bond_order": 0.41}, {"atoms": "F6–H16", "length_ang": 1.132, "bond_order": 0.42}]}, {"point": "intermediate 5", "what": "an adduct", "molecules": "GeH₅NOF₃⁺ + F⁻ + 2 H₂O", "free_energy_at_25_C_kJ_per_mol": {"ωB97M-V": -6.2, "PBE0-D3(BJ)": -11.1, "r²SCAN-D4": -21.2, "LC-ωPBE-D3(BJ)": -12.2, "CCSD(T)": 12.0, "ωB97M-V in C-PCM": -1.1}, "energy_without_thermal_terms_by_ωB97M-V_kJ_per_mol": -64.7, "centre": "Ge2", "centre's_charge": 1.9, "centre's_neighbours": [{"atoms": "Ge2–N5", "group": "NH₃, which leaves", "length_ang": 1.906, "bond_order": 0.65, "charge": -0.8, "hydrogen_bonds_accepted": 0}, {"atoms": "Ge2–F1", "group": "F", "length_ang": 1.763, "bond_order": 0.63, "charge": -0.57, "hydrogen_bonds_accepted": 0, "angle_from_the_leaving_atom": 120}, {"atoms": "Ge2–F3", "group": "F", "length_ang": 1.801, "bond_order": 0.57, "charge": -0.6, "hydrogen_bonds_accepted": 0, "angle_from_the_leaving_atom": 93}, {"atoms": "Ge2–F4", "group": "F", "length_ang": 1.763, "bond_order": 0.63, "charge": -0.57, "hydrogen_bonds_accepted": 0, "angle_from_the_leaving_atom": 117}, {"atoms": "Ge2–O7", "group": "OH₂", "length_ang": 1.921, "bond_order": 0.5, "charge": -0.71, "hydrogen_bonds_accepted": 0, "angle_from_the_leaving_atom": 93}]}, {"point": "saddle 6", "what": "Between the two ends of its descents, H13 moves from O7 to O9, H14 moves from O8 to F6 and H17 moves from O9 to O8.", "unstable_mode_per_cm": "243i", "that_mode_mostly_changes": ["O9–H13", "O7–H13"], "free_energy_at_25_C_kJ_per_mol": {"ωB97M-V": 0.4, "PBE0-D3(BJ)": -7.6, "r²SCAN-D4": -18.4, "LC-ωPBE-D3(BJ)": -7.2, "CCSD(T)": 21.0, "ωB97M-V in C-PCM": 5.3}, "energy_without_thermal_terms_by_ωB97M-V_kJ_per_mol": -54.8, "centre": "Ge2", "centre's_charge": 1.9, "centre's_neighbours": [{"atoms": "Ge2–N5", "group": "NH₃, which leaves", "length_ang": 1.899, "bond_order": 0.66, "charge": -0.81, "hydrogen_bonds_accepted": 0}, {"atoms": "Ge2–F1", "group": "F", "length_ang": 1.765, "bond_order": 0.63, "charge": -0.57, "hydrogen_bonds_accepted": 0, "angle_from_the_leaving_atom": 119}, {"atoms": "Ge2–F3", "group": "F", "length_ang": 1.805, "bond_order": 0.56, "charge": -0.61, "hydrogen_bonds_accepted": 0, "angle_from_the_leaving_atom": 92}, {"atoms": "Ge2–F4", "group": "F", "length_ang": 1.763, "bond_order": 0.63, "charge": -0.57, "hydrogen_bonds_accepted": 0, "angle_from_the_leaving_atom": 119}, {"atoms": "Ge2–O7", "group": "OH₂", "length_ang": 1.917, "bond_order": 0.5, "charge": -0.73, "hydrogen_bonds_accepted": 0, "angle_from_the_leaving_atom": 94}], "other_changing_bonds": [{"atoms": "O7–H13", "length_ang": 1.139, "bond_order": 0.49}, {"atoms": "O8–H17", "length_ang": 1.59, "bond_order": 0.17}, {"atoms": "O9–H13", "length_ang": 1.287, "bond_order": 0.35}]}, {"point": "intermediate 6", "what": "an adduct", "molecules": "GeH₄NOF₃ + HF + 2 H₂O", "free_energy_at_25_C_kJ_per_mol": {"ωB97M-V": -43.5, "PBE0-D3(BJ)": -44.5, "r²SCAN-D4": -54.2, "LC-ωPBE-D3(BJ)": -44.9, "CCSD(T)": -29.0, "ωB97M-V in C-PCM": -40.8}, "energy_without_thermal_terms_by_ωB97M-V_kJ_per_mol": -110.9, "centre": "Ge2", "centre's_charge": 1.87, "centre's_neighbours": [{"atoms": "Ge2–N5", "group": "NH₃, which leaves", "length_ang": 1.944, "bond_order": 0.58, "charge": -0.76, "hydrogen_bonds_accepted": 0}, {"atoms": "Ge2–F1", "group": "F", "length_ang": 1.833, "bond_order": 0.51, "charge": -0.6, "hydrogen_bonds_accepted": 1, "angle_from_the_leaving_atom": 88}, {"atoms": "Ge2–F3", "group": "F", "length_ang": 1.821, "bond_order": 0.53, "charge": -0.62, "hydrogen_bonds_accepted": 0, "angle_from_the_leaving_atom": 89}, {"atoms": "Ge2–F4", "group": "F", "length_ang": 1.766, "bond_order": 0.63, "charge": -0.57, "hydrogen_bonds_accepted": 0, "angle_from_the_leaving_atom": 116}, {"atoms": "Ge2–O9", "group": "OH", "length_ang": 1.784, "bond_order": 0.76, "charge": -0.83, "hydrogen_bonds_accepted": 1, "angle_from_the_leaving_atom": 122}]}, {"point": "saddle 7", "what": "Between the two ends of its descents, Ge2–F6 forms, H14 moves from O8 to O7, H16 moves from F6 to O8 and H17 moves from O7 to O9.", "unstable_mode_per_cm": "70i", "that_mode_mostly_changes": ["Ge2–F6"], "free_energy_at_25_C_kJ_per_mol": {"ωB97M-V": -39.4, "PBE0-D3(BJ)": -35.6, "r²SCAN-D4": -49.0, "LC-ωPBE-D3(BJ)": -38.8, "CCSD(T)": -22.9, "ωB97M-V in C-PCM": -44.0}, "energy_without_thermal_terms_by_ωB97M-V_kJ_per_mol": -103.5, "centre": "Ge2", "centre's_charge": 1.86, "centre's_neighbours": [{"atoms": "Ge2–N5", "group": "NH₃, which leaves", "length_ang": 1.966, "bond_order": 0.56, "charge": -0.74, "hydrogen_bonds_accepted": 0}, {"atoms": "Ge2–F1", "group": "F", "length_ang": 1.82, "bond_order": 0.53, "charge": -0.62, "hydrogen_bonds_accepted": 0, "angle_from_the_leaving_atom": 86}, {"atoms": "Ge2–F3", "group": "F", "length_ang": 1.81, "bond_order": 0.54, "charge": -0.62, "hydrogen_bonds_accepted": 0, "angle_from_the_leaving_atom": 86}, {"atoms": "Ge2–F4", "group": "F", "length_ang": 1.768, "bond_order": 0.61, "charge": -0.58, "hydrogen_bonds_accepted": 0, "angle_from_the_leaving_atom": 104}, {"atoms": "Ge2–F6", "group": "FH", "length_ang": 2.911, "bond_order": 0.05, "charge": -0.58, "hydrogen_bonds_accepted": 0, "angle_from_the_leaving_atom": 66}, {"atoms": "Ge2–O9", "group": "OH", "length_ang": 1.79, "bond_order": 0.75, "charge": -0.82, "hydrogen_bonds_accepted": 1, "angle_from_the_leaving_atom": 145}], "other_changing_bonds": [{"atoms": "F6–H16", "length_ang": 1.035, "bond_order": 0.52}, {"atoms": "O8–H16", "length_ang": 1.365, "bond_order": 0.29}]}, "intermediate 3", "saddle 3", "the products' complex"], "barrier_at_25_C_kJ_per_mol": {"ωB97M-V": 93.2, "PBE0-D3(BJ)": 90.4, "r²SCAN-D4": 88.9, "LC-ωPBE-D3(BJ)": 95.3, "CCSD(T)": 93.4, "ωB97M-V in C-PCM": 96.2}}, "net_reaction": {"about": "That bond's reaction with the neutral reagent, between separate molecules in the continuum with no explicit water, each at 1 mol/L but for water, which is pure. Against eight measured equilibria, ωB97M-V's net reactions are 28 kJ/mol (109%) too favourable for the four in which HF replaces a borate's OH, and 6 (47%) off on average for the rest. Against the NBS tables (Wagman et al., J. Phys. Chem. Ref. Data 11, Suppl. 2, 1982), ωB97M-V in SMD hydrates a lone HF 14 kJ/mol (43%) too weakly, and a water 4 kJ/mol (16%) too strongly, which by itself makes the side with HF too high.", "smiles": "F + [NH2][Ge]([F])([F])[F] >> N + [F][Ge]([F])([F])[F]", "free_energy_at_25_C_kJ_per_mol": {"ωB97M-V": 1.9, "PBE0-D3(BJ)": 4.7, "r²SCAN-D4": -4.2, "LC-ωPBE-D3(BJ)": 4.5, "CCSD(T)": 5.2, "ωB97M-V in C-PCM": 1.7}, "energy_without_thermal_terms_by_ωB97M-V_kJ_per_mol": 2.4}, "other_saddles_or_held_points": {"about": "These are the structures' own B3LYP-D4 energies, with no thermal terms, above the reactants' complex. None is on the paths above.", "list": [{"between": ["intermediate 3", "an adduct"], "is_a_saddle": true, "energy_kJ_per_mol": -99.5, "changing_bonds_ang": ["O–H 2.25", "O–H 1.07", "O–H 1.42"]}, {"between": ["the products' complex", "an adduct"], "is_a_saddle": true, "energy_kJ_per_mol": -20.0, "changing_bonds_ang": ["Ge–N 2.99"]}, {"between": ["the reactants' complex", "intermediate 2"], "is_a_saddle": true, "energy_kJ_per_mol": 4.3, "changing_bonds_ang": ["Ge–F 3.33", "F–H 1.03", "O–H 1.37"]}]}, "starts_in_the_search": 8428, "series": ["MF₃–NH₂, in which what changes is the element M", "GeF₃–NH₂ with each etchant"], "structures_ang": {"the separate cluster": ["N 0.252 -0.089 -1.194", "Ge 0.010 0.111 0.563", "F 0.091 1.783 1.042", "F 1.253 -0.697 1.476", "F -1.459 -0.434 1.341", "H 0.307 -1.072 -1.475", "H -0.455 0.397 -1.753"], "the reactants' complex": ["F 1.876 1.256 3.038", "Ge 1.719 0.591 1.433", "F 3.362 0.465 0.882", "F 1.041 1.917 0.523", "N 0.803 -0.928 1.171", "F -2.040 -0.291 1.611", "O 0.663 -1.494 -1.651", "O -1.456 0.068 -2.358", "O -1.802 1.414 -0.085", "H -0.184 -0.831 1.454", "H 1.230 -1.716 1.669", "H -1.958 0.436 0.895", "H 0.499 -2.443 -1.759", "H 0.736 -1.355 -0.677", "H -1.181 0.623 -3.104", "H -0.678 -0.517 -2.165", "H -1.678 0.949 -0.964", "H -0.953 1.856 0.088"], "held point 1": ["F 0.661 2.657 -2.283", "Ge 0.906 1.008 -1.764", "F 1.532 1.193 -0.153", "F 2.259 0.475 -2.719", "N -0.452 -0.163 -1.823", "F -1.915 1.564 -0.007", "O 0.190 -2.402 -0.143", "O 0.494 -1.075 2.220", "O -0.990 1.134 2.185", "H -1.276 0.233 -1.353", "H -0.688 -0.428 -2.785", "H -1.513 1.385 0.914", "H -0.008 -1.679 -0.785", "H 1.019 -2.795 -0.458", "H 0.397 -1.591 1.378", "H 0.212 -1.679 2.924", "H -0.428 0.304 2.198", "H -0.400 1.857 2.454"], "intermediate 1": ["F 1.707 1.550 2.001", "Ge 1.376 -0.071 1.240", "F -0.245 -0.048 1.993", "F 2.636 -0.802 2.251", "N 1.579 0.565 -0.483", "F 0.973 -1.765 0.612", "O -0.851 0.611 -1.483", "O -1.075 -1.943 -1.194", "O -2.116 1.524 0.581", "H 2.060 -0.111 -1.083", "H 2.091 1.451 -0.508", "H -0.331 -2.031 -0.558", "H 0.136 0.680 -1.127", "H -1.425 1.003 -0.733", "H -0.825 -2.477 -1.964", "H -1.026 -0.397 -1.470", "H -1.625 1.021 1.259", "H -3.039 1.239 0.665"], "saddle 1": ["F 1.907 1.533 1.911", "Ge 1.383 -0.064 1.206", "F -0.226 0.180 1.951", "F 2.531 -0.903 2.269", "N 1.683 0.486 -0.525", "F 0.786 -1.724 0.641", "O -0.574 1.556 -1.497", "O -1.534 -2.072 -0.740", "O -2.144 0.392 -0.075", "H 1.906 -0.296 -1.145", "H 2.432 1.179 -0.579", "H -0.685 -2.078 -0.244", "H 0.327 1.199 -1.150", "H -0.585 2.513 -1.328", "H -2.069 -2.777 -0.345", "H -1.388 1.019 -0.805", "H -1.717 0.431 0.806", "H -2.033 -0.573 -0.352"], "intermediate 2": ["F -0.886 2.262 1.883", "Ge -1.269 1.444 0.323", "F -1.654 -0.045 1.181", "F -2.545 2.607 -0.017", "N 0.522 1.783 -0.290", "F -1.628 0.598 -1.252", "O -0.992 -2.090 -1.488", "O 0.911 -2.486 0.448", "O 2.169 -0.106 0.789", "H 0.593 1.732 -1.313", "H 0.848 2.709 0.015", "H -1.229 -1.142 -1.472", "H 0.215 -2.361 -0.245", "H -0.651 -2.250 -2.381", "H 1.712 -0.985 0.709", "H 0.429 -2.768 1.240", "H 2.271 0.043 1.742", "H 1.183 1.055 0.129"], "saddle 2": ["F 3.296 -1.106 -0.106", "Ge 1.547 -1.002 -0.269", "F 0.692 -2.314 0.540", "F 1.418 -0.028 1.267", "N 0.970 0.588 -1.216", "F 1.551 -1.925 -1.813", "O -1.518 1.333 -0.117", "O -1.553 -1.244 -1.152", "O -0.837 0.979 2.495", "H 0.848 0.403 -2.218", "H 1.678 1.328 -1.111", "H 0.065 0.959 -0.832", "H -1.749 -0.368 -0.758", "H -1.633 -1.870 -0.417", "H -0.014 0.536 2.207", "H -1.398 1.297 0.866", "H -1.350 0.289 2.944", "H -2.013 2.143 -0.310"], "intermediate 3": ["F -0.339 -0.878 1.165", "Ge 0.789 0.494 0.815", "F 0.946 0.965 2.551", "F 1.950 1.768 0.249", "N 2.336 -0.766 1.036", "F -0.617 1.631 0.576", "O 0.679 -0.066 -1.083", "O -3.025 0.875 -0.471", "O -1.572 -0.842 -1.973", "H 2.144 -1.460 1.766", "H 3.188 -0.262 1.303", "H -3.592 0.485 0.211", "H 1.011 0.609 -1.699", "H -2.220 -0.301 -1.447", "H -2.229 1.190 0.007", "H 2.537 -1.277 0.170", "H -1.749 -1.766 -1.737", "H -0.237 -0.400 -1.440"], "saddle 3": ["F -2.212 0.091 -1.731", "Ge -1.460 -0.899 -0.410", "F -0.841 -2.007 -1.671", "F -0.370 -1.707 0.770", "N 0.749 0.420 -1.731", "F -2.944 -1.746 0.063", "O -1.428 0.578 0.661", "O 0.478 1.039 2.226", "O 2.172 0.025 0.700", "H 1.299 -0.197 -2.335", "H -0.103 0.637 -2.253", "H -1.805 1.356 0.218", "H 1.262 1.304 -1.672", "H 1.265 0.594 1.675", "H 0.362 0.539 3.054", "H -0.361 0.871 1.625", "H 1.596 0.009 -0.106", "H 2.339 -0.907 0.916"], "the products' complex": ["F 2.050 2.129 0.614", "Ge 1.530 0.386 0.789", "F 0.644 -1.227 1.011", "F 1.712 0.511 2.598", "N -1.019 -1.800 -1.103", "F 1.088 0.317 -0.977", "O 3.165 -0.358 0.487", "O -2.117 0.830 -0.862", "O -0.342 1.180 1.099", "H -1.536 -0.899 -1.152", "H -1.673 -2.576 -0.956", "H 3.673 -0.391 1.311", "H -0.283 2.134 1.281", "H -3.038 0.944 -0.574", "H -0.504 -1.951 -1.976", "H -0.349 -1.731 -0.309", "H -2.011 1.423 -1.623", "H -0.989 1.079 0.341"], "saddle 4": ["F 2.650 2.389 -0.753", "Ge 1.109 1.577 -0.717", "F 0.570 1.828 0.917", "F 0.049 2.596 -1.654", "N 1.256 -0.154 -1.171", "F -1.448 -0.988 -2.088", "O -2.010 0.405 -0.194", "O -1.230 -0.865 2.015", "O 1.189 -1.812 1.169", "H 0.407 -0.506 -1.638", "H 2.068 -0.310 -1.777", "H -1.733 -0.418 -1.295", "H -2.956 0.609 -0.124", "H -1.084 -0.248 2.748", "H -1.757 -0.053 0.661", "H 1.935 -1.593 1.748", "H -0.329 -1.211 1.785", "H 1.313 -1.247 0.369"], "intermediate 4": ["F -1.233 -2.369 0.727", "Ge -1.378 -0.619 0.521", "F -2.729 -0.566 1.723", "F -2.455 0.004 -0.734", "N -0.309 0.597 1.439", "F -0.213 2.762 0.261", "O -0.062 -0.820 -0.917", "O 2.173 -1.966 -0.202", "O 0.483 1.460 -2.026", "H -0.628 0.714 2.405", "H 0.666 0.279 1.463", "H 0.810 -1.255 -0.638", "H 0.160 0.048 -1.402", "H 2.839 -1.318 0.080", "H 2.034 -2.532 0.574", "H -0.277 1.836 0.797", "H 0.225 2.076 -1.304", "H -0.105 1.671 -2.769"], "saddle 5": ["F -1.220 -2.364 0.732", "Ge -1.381 -0.619 0.507", "F -2.726 -0.565 1.713", "F -2.459 0.011 -0.741", "N -0.310 0.606 1.432", "F -0.169 2.727 0.238", "O -0.066 -0.816 -0.923", "O 2.165 -1.956 -0.197", "O 0.476 1.456 -2.024", "H -0.650 0.743 2.389", "H 0.658 0.267 1.488", "H 0.806 -1.251 -0.641", "H 0.156 0.054 -1.412", "H 2.843 -1.305 0.045", "H 2.029 -2.482 0.608", "H -0.254 1.757 0.814", "H 0.231 2.057 -1.278", "H -0.128 1.680 -2.749"], "intermediate 5": ["F -1.038 -2.314 0.852", "Ge -1.333 -0.608 0.518", "F -2.658 -0.584 1.738", "F -2.445 -0.031 -0.722", "N -0.325 0.719 1.442", "F -0.178 2.782 0.032", "O -0.021 -0.758 -0.877", "O 2.247 -1.808 -0.171", "O 0.438 1.441 -2.038", "H -0.736 0.928 2.359", "H 0.640 0.399 1.593", "H 0.864 -1.176 -0.601", "H 0.173 0.122 -1.406", "H 2.405 -1.681 0.779", "H 2.247 -2.771 -0.296", "H -0.270 1.666 0.836", "H 0.184 2.062 -1.284", "H -0.192 1.614 -2.754"], "saddle 6": ["F -1.404 -3.029 0.627", "Ge -1.120 -1.288 0.598", "F -2.396 -1.036 1.848", "F -1.981 -0.211 -0.502", "N 0.215 -0.558 1.735", "F 0.237 1.913 1.566", "O 0.099 -1.570 -0.855", "O 0.239 2.494 -0.929", "O 0.983 0.300 -2.121", "H 0.030 -0.805 2.714", "H 1.150 -0.901 1.489", "H 0.811 -2.211 -0.686", "H 0.512 -0.688 -1.444", "H 0.249 2.310 0.059", "H 0.860 3.224 -1.067", "H 0.226 0.583 1.660", "H 0.703 1.173 -1.683", "H 0.586 0.298 -3.008"], "intermediate 6": ["F 1.661 -0.529 0.215", "Ge 0.754 -0.620 -1.374", "F -0.113 -0.598 -2.976", "F 2.239 -1.148 -2.170", "N 0.480 1.300 -1.246", "F -1.815 1.654 0.307", "O 0.657 -0.298 2.774", "O -1.675 -0.447 1.420", "O -0.394 -1.777 -0.650", "H 0.363 1.726 -2.174", "H 1.266 1.763 -0.772", "H -0.902 -0.367 2.043", "H 1.144 -0.334 1.924", "H -1.779 0.730 0.822", "H -1.036 -2.083 -1.313", "H 0.866 0.571 3.149", "H -0.384 1.500 -0.691", "H -1.334 -1.043 0.712"], "saddle 7": ["F -1.062 1.697 1.972", "Ge -1.237 0.219 0.923", "F -1.231 -1.064 -0.353", "F -2.723 -0.343 1.699", "N -1.873 1.441 -0.479", "F 0.881 1.468 -0.634", "O 2.022 -2.088 0.314", "O 2.145 -0.303 -1.646", "O 0.214 -0.533 1.653", "H -2.384 2.239 -0.083", "H -2.481 0.960 -1.152", "H -1.052 1.801 -0.985", "H 1.611 -2.937 0.090", "H 2.125 -1.056 -0.984", "H 1.703 -0.635 -2.444", "H 1.417 0.710 -1.091", "H 1.344 -1.601 0.842", "H 0.582 0.026 2.357"]}, "run_times": ["search by a learned potential (OrbMol-v2) plus a model of solvation, 2 runs (11 to 18 atoms): 238 to 1,272 s each on 16 vCPUs (AMD EPYC).", "convergence of saddles, with the descents to their ends, by B3LYP-D4 in C-PCM water, in PySCF, 11 runs (18 atoms): 177 to 1,114 s each on 8 vCPUs (AMD EPYC, Intel Xeon).", "relaxation of the lowest candidates by B3LYP-D4 in C-PCM water, in PySCF, 9 runs (18 atoms): 30 to 441 s each on 8 vCPUs (AMD EPYC, Intel Xeon).", "vibrations by B3LYP-D4 in C-PCM water, in PySCF, 16 runs (18 atoms): 226 to 353 s each on 16 vCPUs (AMD EPYC, Intel Xeon).", "def2-TZVPD single points in PySCF, in four functionals in SMD water, and in ωB97M-V also in C-PCM and a vacuum, 23 runs (2 to 18 atoms): 11 to 501 s each on 4 vCPUs (AMD EPYC, Intel Xeon).", "search by a learned potential (OrbMol-v2) plus a model of solvation, 4 runs (2 to 7 atoms): 11 to 112 s each on 4 vCPUs (AMD EPYC).", "relaxation of the lowest candidates by B3LYP-D4 in C-PCM water, in PySCF, 5 runs (2 to 11 atoms): 12 to 117 s each on 4 vCPUs (AMD EPYC, Intel Xeon).", "vibrations by B3LYP-D4 in C-PCM water, in PySCF, 5 runs (2 to 11 atoms): 7 to 113 s each on 4 vCPUs (AMD EPYC)."]}